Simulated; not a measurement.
{"formula": "Cs3La2US6", "space_group": "C2/m", "property": "band gap", "method": {"name": "HSE06, without phonons or spin–orbit coupling", "program": "dft", "known_error": "We have no test on such magnets, and in our tests on four magnetic dioxides of actinides HSE06 missed the measured gap by 0.3 eV on average."}, "notes": ["Whether the gap is direct is judged in the zone of the magnetic cell, which is twice as large as the crystal's primitive cell and folds its bands.", "HSE06 with spin–orbit coupling isn't set up here for magnets.", "Spin–orbit coupling, which is left out, splits a partly filled f shell, and may change this gap markedly.", "The remaining notes are on the crystal's structure and ground state.", "A partly filled 5f shell has several states in r²SCAN, and a calculation can end in one that is up to 0.1 eV per atom above the lowest, with another gap and another ranking of the magnetic orders.", "The ground state's moments on uranium are the spins alone, without the orbital moments that spin–orbit coupling brings. The real moments on uranium, and their order, may be quite different, or they may vanish.", "r²SCAN puts the filled 5f levels of uranium too high and the empty ones too low, so the real gap may be much wider than r²SCAN's.", "The ground state's two gaps alone don't show whether spin–orbit coupling has inverted the bands.", "r²SCAN+rVV10 can choose the wrong magnetic order, or give one to a crystal that really has none."], "structure": {"cell": {"a": 7.392, "b": 12.817, "c": 8.402, "beta": 107.1}, "sites": [["Cs", "2a", 0, 0, 0], ["Cs", "4g", 0, 0.3317, 0], ["La", "4h", 0, 0.1664, 0.5], ["U", "2d", 0, 0.5, 0.5], ["S", "4i", 0.2366, 0, 0.689], ["S", "8j", 0.2256, 0.3367, 0.6878]], "relaxed_in": "r²SCAN+rVV10", "starting_structure": "a calculated one from the Alexandria database"}, "values": {"band_gap_eV": 0.91, "gap_type": "indirect, but nearly direct", "least_direct_gap_eV": 0.93, "band_gap_with_spin_orbit_eV": null}, "ground_state": {"method": "r²SCAN+rVV10", "program": "dft", "energy_above_hull_meV_per_atom": 4, "band_gap_eV": 0.24, "band_gap_with_spin_orbit_eV": 0.14, "magnetic_order": "antiferromagnetic"}, "run_times": {"this_property": ["HSE06 single point with band energies, 3 runs (24 atoms, 12 k-points, spin-polarised): from 11 min to 51 min (both of those: bands at 7 k-points) on 32 vCPUs, summing to 98 min.", "PBEsol+U single point, 2 runs (24 atoms, 4 k-points, spin-polarised): 28 s to 7.8 min each on 4 vCPUs (Intel Xeon).", "PBEsol+U search for the lowest filling of the orbitals (24 atoms, 4 k-points, spin-polarised, light settings): 7.9 min on 4 vCPUs (Intel Xeon).", "Together these used 54 vCPU-hours."]}}